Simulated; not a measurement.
{"defect": "a dangling bond on Si, backed by three C", "passivant": "S", "place": "0.7 Å into the 4H-SiC from interface 1, the Si face, (0001), of 4H-SiC under nitrided SiO₂", "stack": "nitrided SiO₂ on the polar faces of 4H-SiC", "series": ["one dangling bond's passivants (at H183, a dangling bond on Si, backed by three C) in a stack of nitrided SiO₂ on the polar faces of 4H-SiC, by the passivant"], "model": "The clean cell has 283 atoms and is 11.1 × 11.1 Å in the plane. It repeats 15 Å of 4H-SiC and 12 Å of amorphous SiO₂, with no vacuum. In the plane the 4H-SiC has r²SCAN's lattice constant (a = 3.078 Å). The film is one small, fully bonded network of about 2.3 g/cm³, which stands in for the glass. It has five N atoms near interface 1, but its band edges and permittivity are taken as the pure oxide's. Interface 1 has six Si–O and five Si–N bonds to the film, with one C adatom on three Si. Interface 2 has three C–Si and three C–O bonds to the film, with eight threefold N atoms in place of C. The cell is one of 48 networks that were annealed by switching bonds under a model of springs, with three H atoms on chosen sorts of site. The learned potential PET-MAD relaxed the lowest, and r²SCAN chose among eight for a low energy, a clean gap, a small field in the channel and a usual density. The cell was aged until 47 anneals and pushes with PET-MAD proposed nothing that r²SCAN put 0.01 eV lower. r²SCAN then relaxed its atoms and its period. A real interface has many local structures, and this is only one.", "method": "Plane-wave PAW DFT in our DFT code, with waves that fade out about a cutoff of 510 eV and end at 561, the one k-point (¼, ¼, ¼) and 0.01 eV of Gaussian smearing. The meta-GGA r²SCAN and the screened hybrid HSE06 each relaxed all the atoms, at a fixed lattice. The learned potential PET-MAD, which knows no charge, relaxed 12 starts of the bare defect and 40 with the passivant, and proposed their forms. Rough neutral single points, and then the relaxed states' orbitals, suggested which charges could be stable with the Fermi level between about -1.6 and 4.7 eV on HSE06's scale below. No charge past ±4 was tried, nor past ±2 in a cell that differs from the clean one only by an O atom or an added H. r²SCAN relaxed the likeliest forms, and any that were built by rule, with the charge +1, 0 or −1 when bare and +3, +2, +1, 0 or −1 with the passivant. In each charge that the passivated one held, it also relaxed any new form among the lowest two that another learned potential found from those forms and 32 or more distortions. For the passivated defect that search had two rounds, whose starts and forms are counted together, repeats included. The second had more and other distortions, and handed up to twice as many forms to r²SCAN. HSE06 relaxed the lowest of them, and further starts. Each charge's lowest state was then solved again with a free spin and a search for lower electronic states. A charge counts only if it stays at the defect, and its periodic images are removed by this study's own solution of Komsa and Pasquarello's model for layered dielectrics. The single points are only of the charges that HSE06 holds. So small a cell can't show a shallow level. A layer's band edges are calculated apart, in the same functional on a k-mesh, and lined up by the potential at its inner atoms. They are the bulk material's, and lack a thin layer's confinement, though a monolayer's are those of the lone sheet. A crystal's have r²SCAN's shift from spin–orbit coupling, which nothing else has, and a glass's lie in the tails of its bands. No energy has vibrations or temperature.", "known_errors": "Against 10 measured activation energies of H₂'s reaction with dangling bonds and of the H's loss, with zero-point terms, HSE06 was 0.35 eV off on average (16% of their size). That missed our marks, but beat predicting no change between like cases. The others' mean misses were: HISS 0.36 eV (17%), r²SCAN 0.39 eV (18%). At the Si and Ge of a channel, its barriers counted from H₂ in the gas were on average 0.33 eV too low (21%), and its energies to free an H atom 0.48 eV too high (18%). Some of the measured barriers count from H₂ dissolved in the oxide, which could move that first error by 0.1 eV (6%) either way. Those are all in Si, SiGe, SiC or SiO₂, and no other material's, passivant's or step's energy was checked. r²SCAN's anharmonic X–H stretches were on average 2.6% from 12 measured ones, some of them on free surfaces. That failed our check, as it did no better between like cases than predicting no change. Against 10 measured levels of dangling bonds at Si and SiC under SiO₂, HSE06 was 0.58 eV off on average (28% of the gap). That failed our check, as it did no better between like cases than predicting no change. On Si its +1/0 levels were on average 0.31 eV too low (28%), and its 0/−1 levels 0.13 eV too high (12%). On SiC those of a C adatom over a second-layer C, which may not be the measured centre, were 2.01 eV too high (62%). On the hollow site, which was tried afterwards, its +1/0 level was 0.43 eV too low (13%), and its 0/−1 level 0.92 eV too high (28%). Against 46 measured levels of main-group defects in bulk crystals, placed in the middle of such stacks' channels, HSE06 gave a value for 43, and was 0.13 eV off on average (7% of the gap). That missed our marks, but beat predicting no change between like cases. Against 24 measured levels of transition metals placed likewise, HSE06 was 0.18 eV off on average (13% of the gap). That passed our check. Against 9 measured levels in insulators, which are less surely assigned, HSE06 gave a value for 7, and was 0.54 eV off on average (8% of the insulator's calculated gap), mostly too low. That missed our marks, but beat predicting no change between like cases. Against 36 measured valence offsets at insulators, HSE06 was 0.73 eV off on average (36% of their size), mostly too low. That missed our marks, but beat predicting no change between like cases. HSE06's isotropic hyperfine couplings were a median of 22% from 9 measured ones. That missed our marks, but beat predicting no change between like cases. A 4×4 k-mesh moved r²SCAN's formation energies of seven defects by up to 0.03 eV (about 1%) in a stack on Si that is 12 Å wide, and a Si vacancy's by 0.18 eV (about 5%) in one of 11 Å. The search for forms had one round unless the method says two, and it can miss a lower one, above all in a glass. After one round, a harder search put some charge over 0.1 eV lower in r²SCAN in 18 of 70 random defects, by 0.55 eV on average (19% of those formation energies) and up to 1.3. After two, a third round did so in 8 of 50 others, by 0.47 eV on average (23% of those formation energies) and up to 1.0. A state with fewer than two unpaired electrons had our DFT code's light search for lower electronic states, and its standard one lowered none of 180 such states. In 139 defects, VASP's r²SCAN levels on the same structures differed by 0.02 eV on average (0.8% of the first layer's HSE06 gap). In 73 cases drawn at random, a wider search from another seed found a passivated form over 0.1 eV lower in r²SCAN for 21, by up to 3.44 eV (74% of its binding energy). In 69 cases, VASP's r²SCAN binding energy on the same structures differed by 0.03 eV on average (0.5%).", "notes": ["The stack was built round an H atom at this site, so a larger passivant may have less room than one that was there as the insulator grew.", "In each charge the search preferred forms in which the passivant stays as a cap on that atom. One with other bonds can be lower.", "In HSE06 the passivant isn't only a cap, as it also bonds to other atoms: in charge +1, N186. Such a charge's energies aren't those of one bond.", "With the passivant: The defect may have further levels in its own layer's wider gap, since a charge whose orbital lies in the bands of 4H-SiC can't be kept on it here.", "With the passivant: In charge 0 it lies 0.3 Å into the amorphous SiO₂ from interface 1, the Si face, (0001), of 4H-SiC under nitrided SiO₂.", "With the passivant: In charge −1 it lies 0.4 Å into the amorphous SiO₂ from interface 1, the Si face, (0001), of 4H-SiC under nitrided SiO₂."], "conventions": "Edges, levels and orbitals count from each functional's own valence edge of 4H-SiC, where that layer comes nearest to the bare defect. A built-in field makes that edge vary with depth, which moves any energy that changes the charge. A binding energy is what it takes to remove the passivant, and a reaction energy is negative where passivation gives energy off. A solid element has its r²SCAN structure, a dense k-mesh, and no spin unless it's Cr, Mn, Fe, Co or Ni. An energy at an edge or at mid-gap has the Fermi level there in 4H-SiC, and each defect in its lowest held charge. Atoms keep their numbers in the clean stack, added ones follow those, and z runs across the layers. Each near atom is at its periodic image nearest the defect, so a bond may cross the cell's edge. An IAO charge is an atom's charge in our DFT code's intrinsic atomic orbitals.", "band_edges_eV": {"HSE06": {"4H-SiC": {"valence": 0.0, "conduction": 3.13}, "amorphous SiO₂": {"valence": -2.55, "conduction": 4.92}}, "HISS": {"4H-SiC": {"valence": 0.0, "conduction": 3.67}, "amorphous SiO₂": {"valence": -2.93, "conduction": 5.61}}, "TASK": {"4H-SiC": {"valence": 0.0, "conduction": 2.96}, "amorphous SiO₂": {"valence": -2.38, "conduction": 6.11}}, "r²SCAN": {"4H-SiC": {"valence": 0.0, "conduction": 2.6}, "amorphous SiO₂": {"valence": -2.12, "conduction": 4.25}}, "G₀W₀ from HSE06, in the bulk crystal, on HSE06's scale, with no like correction to the defect's levels": {"known_error": "G₀W₀'s edges aren't shown to be better than the hybrids'. It has no vertex terms or vibrations, its gap of Si is 1.41 eV, or 26% over the 1.12 measured at room temperature, and a start from r²SCAN made seven crystals' gaps 6 to 15% narrower.", "4H-SiC": {"valence": -0.68, "conduction": 3.01}}}, "binding_energy_eV": {"against a free S atom": {"with both in charge +1": {"HSE06": 2.32, "HISS": 2.24, "r²SCAN": 2.44}, "with both in charge 0": {"HSE06": 3.18, "HISS": 3.21, "r²SCAN": 3.42}, "with both in charge −1": {"HSE06": 4.38, "HISS": 4.5, "r²SCAN": 4.66}, "at the valence edge": {"HSE06": 2.32, "HISS": 2.24, "r²SCAN": 2.44}, "at mid-gap": {"HSE06": 3.18, "HISS": 3.21, "r²SCAN": 3.52}, "at the conduction edge": {"HSE06": 4.38, "HISS": 4.5, "r²SCAN": 4.66}}}, "reaction_energy_at_mid-gap_eV": {"exchanging atoms with orthorhombic S₈": {"HSE06": -0.34, "HISS": -0.52, "r²SCAN": -0.58}, "from H₂S, giving off H₂": {"HSE06": 0.09, "HISS": -0.03, "r²SCAN": -0.29}}, "effect on the gap of 4H-SiC": {"bare, it has a deep level in the gap; with the passivant, it has a deep level in the gap": ["HSE06", "HISS", "TASK", "r²SCAN"]}, "lowest_held_charges_as_the_Fermi_level_rises_through_that_gap": {"bare": {"HSE06": ["+1", "0", "−1"], "HISS": ["+1", "0", "−1"], "TASK": ["+1", "0", "−1"], "r²SCAN": ["+1", "0", "−1"]}, "passivated": {"HSE06": ["+1", "0", "−1"], "HISS": ["+1", "0", "−1"], "TASK": ["0", "−1"], "r²SCAN": ["+1", "0", "−1"]}}, "charge_transition_levels_eV": {"bare": {"+1/0": {"HSE06": 1.54, "HISS": 1.82, "TASK": 1.16, "r²SCAN": 1.07}, "0/−1": {"HSE06": 2.83, "HISS": 3.31, "TASK": 2.61, "r²SCAN": 2.44}}, "passivated": {"+1/0": {"HSE06": 0.67, "HISS": 0.84, "TASK": -0.14, "r²SCAN": 0.09}, "0/−1": {"HSE06": 1.63, "HISS": 2.02, "TASK": 1.05, "r²SCAN": 1.2}}}, "agreement_of_the_functionals": {"spread_of_the_binding_energy_at_mid-gap": "0.34 eV, or 11% of HSE06's binding energy", "all_give_the_reaction_with_the_elements_one_sign": true}, "bare_at_mid-gap_in_HSE06": [{"charge": "0", "net_spin_moment_mu_B": 1, "atoms": [{"atom": "Si177", "bonds_angstrom": {"C163": 1.895, "C161": 1.901, "C164": 1.902}, "bond_angles_degrees": [109.5, 110.6, 111.8], "iao_charge": 0.75, "iao_charge_in_the_clean_stack": 0.9}], "largest_move_of_a_host_atom_angstrom": {"within 5 Å": 0.02, "beyond": 0.01}, "hirshfeld_spins": {"Si177": 0.59}, "hyperfine_couplings_MHz": [{"atom": "Si177", "isotope": "Si-29", "isotropic": -592.8, "principal_values": [-737.1, -521.0, -520.4]}, {"atom": "C161", "isotope": "C-13", "isotropic": 28.4, "principal_values": [23.0, 23.3, 39.0]}, {"atom": "Si146", "isotope": "Si-29", "isotropic": -29.5, "principal_values": [-34.9, -27.2, -26.3]}, {"atom": "Si149", "isotope": "Si-29", "isotropic": -29.6, "principal_values": [-34.9, -27.3, -26.6]}], "localised_orbitals": [{"eV": 0.98, "spin": "up", "filling": 1.0, "share_on_the_near_atoms": 0.86, "largest_shares": {"Si177": 0.51, "C161": 0.08}}, {"eV": 3.31, "spin": "down", "filling": 0.0, "share_on_the_near_atoms": 0.78, "largest_shares": {"Si177": 0.43}}], "included_correction_for_periodic_images_eV": 0.0}], "passivated_in_HSE06": [{"charge": "+1", "net_spin_moment_mu_B": 0, "atoms": [{"atom": "S284", "bonds_angstrom": {"N186": 1.839, "Si177": 2.184}, "bond_angles_degrees": [98.9], "iao_charge": 0.05}, {"atom": "Si177", "bonds_angstrom": {"C163": 1.867, "C164": 1.876, "C161": 1.89, "S284": 2.184}, "bond_angles_degrees": [97.3, 103.5, 110.8, 112.6, 113.5, 118.3], "iao_charge": 0.98, "iao_charge_in_the_clean_stack": 0.9}], "new_bonds_angstrom": {"Si177–S284": 2.18, "N186–S284": 1.84}, "largest_move_of_a_host_atom_angstrom": {"within 5 Å": 0.39, "beyond": 0.17}, "localised_orbitals": [{"eV": 2.98, "spin": "both", "filling": 0.0, "share_on_the_near_atoms": 0.79, "largest_shares": {"S284": 0.38, "N186": 0.18, "Si177": 0.07}}], "included_correction_for_periodic_images_eV": 0.11}, {"charge": "0", "net_spin_moment_mu_B": 1, "atoms": [{"atom": "S284", "bonds_angstrom": {"Si177": 2.093}, "iao_charge": -0.18}, {"atom": "Si177", "bonds_angstrom": {"C163": 1.891, "C164": 1.893, "C161": 1.897, "S284": 2.093}, "bond_angles_degrees": [101.6, 109.2, 109.5, 110.5, 112.6, 113.3], "iao_charge": 0.96, "iao_charge_in_the_clean_stack": 0.9}], "new_bonds_angstrom": {"Si177–S284": 2.09}, "largest_move_of_a_host_atom_angstrom": {"within 5 Å": 0.15, "beyond": 0.07}, "hirshfeld_spins": {"S284": 0.77}, "hyperfine_couplings_MHz": [{"atom": "S284", "isotope": "S-33", "isotropic": 10.9, "principal_values": [-71.2, -70.6, 174.6]}, {"atom": "C161", "isotope": "C-13", "isotropic": 18.7, "principal_values": [14.3, 14.5, 27.3]}, {"atom": "Si177", "isotope": "Si-29", "isotropic": 23.2, "principal_values": [22.2, 23.5, 24.1]}, {"atom": "N186", "isotope": "N-14", "isotropic": 10.8, "principal_values": [7.5, 7.5, 17.3]}], "localised_orbitals": [{"eV": -0.24, "spin": "down", "filling": 1.0, "share_on_the_near_atoms": 0.47, "largest_shares": {"S284": 0.34, "N188": 0.05}}, {"eV": 1.72, "spin": "down", "filling": 0.0, "share_on_the_near_atoms": 0.94, "largest_shares": {"S284": 0.71}}], "included_correction_for_periodic_images_eV": 0.0, "near_atoms_angstrom": {"S284": [-0.09, 0.01, 1.04], "Si177": [0.09, -0.01, -1.04], "C161": [-1.65, -0.57, -1.57], "C164": [0.51, 1.73, -1.65], "C163": [1.39, -1.23, -1.67], "N186": [2.87, -0.52, 0.72], "Si174": [-2.93, 0.7, -1.05], "O251": [1.95, 2.46, 0.6], "Si169": [-0.78, 2.96, -1.03], "Si173": [-2.06, -2.33, -0.91], "O255": [-3.14, 0.66, 0.57], "Si179": [3.07, -0.71, -1.01], "Si176": [1.06, -2.96, -1.04], "Si180": [2.2, 2.27, -1.04], "O226": [1.69, -1.64, 2.85], "Si146": [-1.62, -0.54, -3.49], "O263": [-0.59, -0.68, 3.82], "Si149": [0.52, 1.72, -3.53], "Si148": [1.39, -1.24, -3.54]}}, {"charge": "−1", "net_spin_moment_mu_B": 0, "atoms": [{"atom": "S284", "bonds_angstrom": {"Si177": 2.0}, "iao_charge": -0.68}, {"atom": "Si177", "bonds_angstrom": {"C161": 1.922, "C164": 1.939, "C163": 1.94, "S284": 2.0}, "bond_angles_degrees": [104.9, 105.3, 107.4, 109.5, 112.2, 117.4], "iao_charge": 0.92, "iao_charge_in_the_clean_stack": 0.9}], "new_bonds_angstrom": {"Si177–S284": 2.0}, "largest_move_of_a_host_atom_angstrom": {"within 5 Å": 0.19, "beyond": 0.09}, "localised_orbitals": [{"eV": 1.32, "spin": "both", "filling": 1.0, "share_on_the_near_atoms": 0.86, "largest_shares": {"S284": 0.68}}, {"eV": 1.61, "spin": "both", "filling": 1.0, "share_on_the_near_atoms": 0.93, "largest_shares": {"S284": 0.71}}], "included_correction_for_periodic_images_eV": 0.14}], "higher_forms_with_the_passivant": {"charge +1": {"r²SCAN": [{"eV_higher": 0.41, "net_spin_moment_mu_B": 0, "new_bonds_angstrom": {"C161–S284": 2.0, "Si177–S284": 2.03}, "broken_bonds_angstrom": {"Si146–C161": 2.55}}]}}, "charges_tried_and_not_held_with_the_passivant": {"r²SCAN": {"+3": "a hole lay in the stack's own filled states, wholly or in part", "+2": "a hole lay in the stack's own filled states, wholly or in part"}}, "run_times": ["r²SCAN relaxation in our DFT code, 5 runs (282 to 283 atoms): 42 to 131 s each on 16 vCPUs (AMD EPYC).", "search of the defect's forms with the learned potential PET-MAD, 3 runs (282 to 283 atoms): 247 to 379 s each on 16 vCPUs (AMD EPYC).", "r²SCAN single point with a search for lower states in our DFT code, 4 runs (282 to 283 atoms): 96 to 151 s each on 16 vCPUs (AMD EPYC).", "r²SCAN rough single points on the proposed forms in our DFT code, 4 runs (282 to 283 atoms): 16 to 129 s each on 16 vCPUs (AMD EPYC, AMD EPYC 9755, Intel Xeon 6975P-C).", "HSE06 relaxation in our DFT code (283 atoms): 272 s on 16 vCPUs (AMD EPYC).", "HSE06 single point with a search for lower states in our DFT code, 4 runs (283 atoms): 32 to 49 s each on one H100.", "HSE06 relaxation in our DFT code, 3 runs (282 atoms): 15 to 24 s each on one H200.", "HSE06 single point with a search for lower states in our DFT code, 3 runs (282 atoms): 29 to 41 s each on one H200.", "HISS single point with a search for lower states in our DFT code, 4 runs (282 to 283 atoms): 46 to 56 s each on one H200.", "TASK single point with a search for lower states in our DFT code, 4 runs (282 to 283 atoms): 86 to 167 s each on 16 vCPUs (AMD EPYC).", "r²SCAN relaxation in our DFT code, 16 runs (283 atoms): 11 to 25 s each on one H100.", "relaxations with a learned potential, and not DFT, 6 runs (283 atoms): 6 to 14 s each on one shared H100.", "r²SCAN single point with a search for lower states in our DFT code, 3 runs (283 atoms): 12 to 18 s each on one H100.", "HSE06 relaxation in our DFT code, 3 runs (283 atoms): 16 to 37 s each on one H100.", "HISS single point with a search for lower states in our DFT code, 3 runs (283 atoms): 55 to 67 s each on one H100.", "TASK single point with a search for lower states in our DFT code, 3 runs (283 atoms): 11 to 17 s each on one H100."]}